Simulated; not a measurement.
{"formula": "V5Ge2B", "space_group": "I4/mcm", "property": "Bader charges", "method": {"name": "r²SCAN, with Bader's analysis of the density", "program": "our DFT code", "known_error": "In our tests on over 100 crystals, our DFT code's and VASP's mean charges of an element differed by 0.01 e in the median, and by about 0.3 e at most, in perchlorates, where our DFT code's match a calculation with all the electrons."}, "notes": ["Sites are numbered by element in the order of the structure's list, and are given only where an element's atoms differ by 0.05 e or more.", "A Bader charge is not an oxidation state: in a salt it's usually smaller, and in an alloy it also counts how the atoms share the space.", "Our own script averages the atoms' charges, and gives any maximum of the density on a bond between two like atoms of a non-metal or metalloid to those atoms.", "Electrons between the atoms, as in an electride, count as an atom's unless the density has a maximum there."], "caution": "The crystal's structure or ground state is in some doubt; see the notes after the results.", "values": {"mean_charges_e": {"V": 0.81, "Ge": -1.34, "B": -1.35}, "charges_of_unlike_sites_e": {"V1": 0.6, "V2": 0.86}, "mean_basin_volumes_Å3": {"V": 10.5, "Ge": 18.0, "B": 10.7}}, "structure": {"cell": {"a": 9.384, "c": 4.506}, "sites": [["V", "4b", 0, 0.5, 0.25], ["V", "16k", 0.0687, 0.202, 0], ["Ge", "8h", 0.1672, 0.6672, 0], ["B", "4a", 0, 0, 0.25]], "relaxed_in": "r²SCAN", "starting_structure": "a calculated one, made by putting other elements into a structure from the Materials Project or the Crystallography Open Database and relaxing it with the learned potential PET-OMat"}, "ground_state": {"method": "r²SCAN", "program": "our DFT code", "energy_above_hull_meV_per_atom": 49, "magnetic_order": "antiferromagnetic"}, "notes_on_the_results": {"notes": ["The remaining notes are on the crystal's structure and ground state.", "DFT often gives a metal weak moments that the real one lacks, so this one's may not be real."]}, "run_times": {"this_property": ["Our DFT code, r²SCAN single point with Bader charges (16 atoms, 648 k-points, spin-polarised): 78 s on 16 vCPUs (AMD EPYC)."]}}